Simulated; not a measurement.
{"reaction": "SiMe3(iPr-amd) → SiMe3 + iPr-amd", "what": "Loss of iPr-amd from (N,N'-diisopropylacetamidinato)trimethylsilane as a radical, in the gas", "ligands": {"Me": "methyl", "iPr-amd": "N,N'-diisopropylacetamidinato"}, "about": "Each species is calculated as one uncharged molecule in vacuum, in its lowest form found, whatever its form in a real solid, liquid or vapour. Molecules are chosen to fill series, and some have never been made.", "series": ["Loss of iPr-amd from MMe3(iPr-amd) as a radical, in the gas", "Loss of X from SiMe3X as a radical, in the gas", "Loss of iPr-amd from Si(iPr-amd)Z3 as a radical, in the gas"], "method": {"program": "The DFT code, in Gaussian basis sets, with all electrons and scalar relativity (X2C).", "structures": "Shapes, conformers and spins were searched with the learned potential OrbMol-v2. The lowest few of each spin were then relaxed in PBE0-D3(BJ), which also gave the harmonic vibrations. That used x2c-TZVPPall on C and H, and the energies' basis on other atoms.", "energies": "Single points on those structures, each with a search for lower electronic states, in x2c-TZVPPall (quadruple zeta from K on) with added diffuse functions, and with no counterpoise correction. Open shells are unrestricted, and so is a singlet where that lowers it. Each species has the spin that is lowest in ωB97M-V, which is the main method. ωB97M(2) is a double hybrid.", "CCSD(T)": "On restricted Hartree–Fock orbitals, in x2c-TZVPPall, plus MP2's change on going to x2c-QZVPPall with added diffuse functions. Hf to Hg instead have cc-pwCVTZ-PP and cc-pwCVQZ-PP, with core potentials. The valence is correlated, with any shells just under it, and the rest is frozen. It isn't extrapolated to a complete basis.", "thermal_terms": "An ideal gas at 1 bar, of rigid rotors with PBE0-D3(BJ)'s unscaled harmonic vibrations. The entropy of modes under about 100 cm⁻¹ is damped by Grimme's formula. Only one conformer counts, so entropies and free energies of floppy molecules are rough. All the methods share these terms, and the spin–orbit shift.", "charges_and_bond_orders": "Intrinsic charges and spin populations come from the DFT code's own form of intrinsic atomic orbitals, and bond orders are Wiberg–Mayer indices in similar orbitals.", "spin_orbit_coupling": "Only degenerate radicals' first-order lowering is counted, from their PBE0 orbitals, or for a free atom from the DFT code's built-in PBE atom."}, "check_against_measurements": "This reaction counts as unchecked, as the check had too few cases like it. On 36 measured main-group bond enthalpies (nearly all to H, halogens or alkyls, and none of them to Ga or In), ωB97M-V is off by a mean of 10 kJ/mol (3.1%), and passes the marks that were set beforehand.", "check_of_the_search": "Of 139 random reactions that were searched again, with 2.5 times the effort and other random starts, 0 of 263 species and 2 of 32 saddles came out over 4 kJ/mol lower. The largest fall in a barrier was 41 kJ/mol (13%). The reaction enthalpies moved by a mean of 0.1 kJ/mol (0.04%). That leaves out 1 whose repeat hadn't ended.", "products_less_reactants": {"enthalpy_at_298_K_kJ_per_mol": {"ωB97M-V": 394.6, "PBE0-D3(BJ)": 364.7, "r²SCAN-D4": 348.1, "ωB97M(2)": 392.3, "CCSD(T)": 387.0}, "agreement": "The 5 values agree on its sign. They span 47 kJ/mol, or 12% of ωB97M-V's.", "its_parts_kJ_per_mol": {"ωB97M-V electronic energy": 409.1, "spin–orbit shift": 0.0, "PBE0-D3(BJ) zero-point energy": -16.8, "heating to 298 K": 2.3}, "PBE0-D3(BJ)_entropy_at_298_K_J_per_mol_K": 212, "ωB97M-V_Gibbs_energy_at_1_bar_kJ_per_mol": {"298 K": 331, "500 K": 287, "700 K": 244}, "D3(BJ)_dispersion's_part_of_PBE0's_value_kJ_per_mol": 31.7}, "the_broken_bond_in_PBE0-D3(BJ)": {"ligand": "iPr-amd", "binds": "by 1 of its 2 possible donor atoms", "distances_Å": {"Si–N": [1.792, 2.658]}, "sum_of_those_bonds'_orders": 0.83, "relaxed_force_constant_N_per_m": 299, "ligand's_intrinsic_charge_e": -0.36, "ligand's_Bader_charge_e": -0.78, "electronic_energy_to_part_the_unrelaxed_fragments_kJ_per_mol": 431, "their_relaxation_afterwards_kJ_per_mol": {"the rest": -9, "the ligand": -44}}, "ceilings_on_the_rate": {"method": "A rough ceiling, as no path was searched: the equilibrium constant, times the rate at which the two products would rejoin if every collision of hard spheres 5 Å across did so, and at most kT/h. A barrier to rejoining, a change of spin or the need to line up makes the real rate lower, perhaps by powers of ten. It's the forward rate alone, in the high-pressure limit, so a small molecule at a reactor's pressure can be far slower, and a surface far faster. The rates aren't checked against measurements, and an error of 10 kJ/mol changes one 8-fold at 300 °C. The methods share their entropies, whose error can be tenfold too, and isn't in the spread.", "200 °C": {"log10_of_the_rate_per_s": {"ωB97M-V": -22.6, "PBE0-D3(BJ)": -19.3, "r²SCAN-D4": -17.5, "ωB97M(2)": -22.4, "CCSD(T)": -21.8}, "spread_across_methods_in_powers_of_ten": 5.1, "in_ωB97M-V": {"set_by": "the products' parting", "ΔH_kJ_per_mol": 393, "log10_of_the_prefactor_of_exp(−ΔH/RT)_per_s": 20.8}}, "300 °C": {"log10_of_the_rate_per_s": {"ωB97M-V": -15.0, "PBE0-D3(BJ)": -12.3, "r²SCAN-D4": -10.8, "ωB97M(2)": -14.8, "CCSD(T)": -14.3}, "spread_across_methods_in_powers_of_ten": 4.2, "in_ωB97M-V": {"set_by": "the products' parting", "ΔH_kJ_per_mol": 392, "log10_of_the_prefactor_of_exp(−ΔH/RT)_per_s": 20.7}}, "400 °C": {"log10_of_the_rate_per_s": {"ωB97M-V": -9.7, "PBE0-D3(BJ)": -7.4, "r²SCAN-D4": -6.1, "ωB97M(2)": -9.5, "CCSD(T)": -9.1}, "spread_across_methods_in_powers_of_ten": 3.6, "in_ωB97M-V": {"set_by": "the products' parting", "ΔH_kJ_per_mol": 391, "log10_of_the_prefactor_of_exp(−ΔH/RT)_per_s": 20.7}}}, "species": [{"species": "SiMe3(iPr-amd)", "name": "(N,N'-diisopropylacetamidinato)trimethylsilane", "formula": "C11H26N2Si", "spin": "singlet", "starts_relaxed": {"by the learned potential": 40, "by DFT, until clearly higher": 3}, "in_PBE0-D3(BJ)": {"bonds_to_the_centre": [{"ligand": "Me", "count": 2, "distances_Å": {"Si–C": 1.871}, "bond_order": 0.88, "relaxed_force_constant_N_per_m": 283, "ligand's_intrinsic_charge_e": -0.3}, {"ligand": "Me", "count": 1, "distances_Å": {"Si–C": 1.885}, "bond_order": 0.86, "relaxed_force_constant_N_per_m": 265, "ligand's_intrinsic_charge_e": -0.32}, {"ligand": "iPr-amd", "count": 1, "binds": "by 1 of its 2 possible donor atoms", "distances_Å": {"Si–N": [1.792, 2.658]}, "sum_of_those_bonds'_orders": 0.83, "relaxed_force_constant_N_per_m": 299, "ligand's_intrinsic_charge_e": -0.36}], "angles_degrees": {"C–Si–C": [104, 106, 114], "C–Si–N": [109, 112]}, "centre's_charge_e": {"intrinsic": 1.26, "Bader": 2.91}, "dipole_moment_D": 2.29, "highest_filled_level_eV": -6.06, "orbital_gap_eV": 5.75, "zero_point_energy_kJ_per_mol": 937.0, "entropy_at_298_K_J_per_mol_K": 592, "strongest_harmonic_infrared_bands_[cm⁻¹,km/mol]": [[856, 152], [1361, 158], [1430, 147], [1712, 378], [3127, 159]], "atoms_Å": "Si 0.000 0.000 0.000; C -1.217 1.408 0.194; H -0.799 2.197 0.823; H -1.434 1.847 -0.784; H -2.151 1.065 0.636; C 1.541 0.764 -0.771; H 1.207 1.262 -1.686; H 2.051 1.514 -0.167; H 2.269 0.007 -1.069; C -0.535 -1.288 -1.252; H -0.171 -2.275 -0.960; H -0.124 -1.052 -2.237; H -1.620 -1.344 -1.323; C -4.080 -1.509 1.402; C -2.822 -2.271 1.785; C -2.749 -3.604 1.049; N -1.678 -1.456 1.459; C -0.577 -1.488 2.104; C -0.315 -2.310 3.338; N 0.447 -0.730 1.574; C 1.597 -0.369 2.403; C 2.926 -0.805 1.804; C 1.589 1.107 2.780; H -4.076 -1.293 0.331; H -4.976 -2.088 1.636; H -4.133 -0.559 1.936; H -2.880 -2.476 2.863; H -2.685 -3.431 -0.027; H -3.633 -4.212 1.250; H -1.865 -4.171 1.349; H -0.279 -1.687 4.234; H 0.637 -2.837 3.260; H -1.100 -3.047 3.478; H 1.492 -0.919 3.338; H 2.895 -1.863 1.537; H 3.178 -0.237 0.910; H 3.729 -0.658 2.529; H 1.705 1.748 1.905; H 0.649 1.373 3.267; H 2.408 1.331 3.467"}}, {"species": "SiMe3", "name": "trimethylsilicon", "formula": "C3H9Si", "spin": "doublet", "⟨S²⟩_in_ωB97M-V": 0.751, "starts_relaxed": {"by the learned potential": 16, "by DFT, until clearly higher": 1}, "in_PBE0-D3(BJ)": {"bonds_to_the_centre": [{"ligand": "Me", "count": 3, "distances_Å": {"Si–C": 1.879}, "bond_order": 0.93, "relaxed_force_constant_N_per_m": 273, "ligand's_intrinsic_charge_e": -0.28}], "angles_degrees": {"C–Si–C": [110]}, "centre's_charge_e": {"intrinsic": 0.85, "Bader": 2.1}, "centre's_intrinsic_spin_population": 0.89, "dipole_moment_D": 0.73, "highest_filled_level_eV": -5.2, "orbital_gap_eV": 3.71, "zero_point_energy_kJ_per_mol": 287.4, "entropy_at_298_K_J_per_mol_K": 337, "strongest_harmonic_infrared_bands_[cm⁻¹,km/mol]": [[725, 30], [860, 192], [1261, 46], [3029, 30], [3112, 22]], "atoms_Å": "Si 0.000 0.000 0.000; C 0.054 0.152 1.872; H -0.564 -0.611 2.349; H 1.072 0.048 2.250; H -0.323 1.133 2.182; C 1.090 1.308 -0.794; H 0.731 2.309 -0.529; H 1.080 1.225 -1.882; H 2.124 1.222 -0.457; C -1.767 0.159 -0.618; H -2.412 -0.603 -0.177; H -2.173 1.140 -0.350; H -1.819 0.059 -1.704"}}, {"species": "iPr-amd", "name": "the neutral radical of the N,N'-diisopropylacetamidinato ligand", "formula": "C8H17N2", "smiles": "CC([N]C(C)C)=NC(C)C", "spin": "doublet", "⟨S²⟩_in_ωB97M-V": 0.785}], "run_times": ["search over shapes, conformers and spins, with the learned potential OrbMol-v2, 3 runs (13 to 40 atoms): 18 to 445 s each on 4 vCPUs (AMD EPYC).", "PBE0-D3(BJ) relaxations and vibrations, in the DFT code (40 atoms): 349 s on 16 vCPUs (AMD EPYC).", "single points in four functionals, with PBE0's charges and bond orders, in the DFT code (40 atoms): 209 s on 16 vCPUs (AMD EPYC).", "PBE0-D3(BJ) relaxations and vibrations, in the DFT code (13 atoms): 30 s on 4 vCPUs (AMD EPYC).", "single points in four functionals, with PBE0's charges and bond orders, in the DFT code (13 atoms): 47 s on 4 vCPUs (AMD EPYC).", "PBE0-D3(BJ) relaxations and vibrations, in the DFT code (27 atoms): 157 s on 8 vCPUs (AMD EPYC).", "single points in four functionals, with PBE0's charges and bond orders, in the DFT code (27 atoms): 99 s on 8 vCPUs (AMD EPYC).", "CCSD(T) in a triple-zeta basis, and MP2 in a quadruple-zeta one, in the DFT code, 2 runs (27 to 40 atoms): 72 to 90 s each on one H200.", "CCSD(T) in a triple-zeta basis, and MP2 in a quadruple-zeta one, in the DFT code (13 atoms): 43 s on 16 vCPUs (AMD EPYC).", "PBE0-D3(BJ) single points of the two unrelaxed fragments, in the DFT code (27 atoms): 14 s on 16 vCPUs (AMD EPYC)."]}